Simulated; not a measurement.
{"formula": "PbTe", "space_group": "Fm-3m", "property": "relaxed structure and formation energy", "method": {"name": "r²SCAN+rVV10", "program": "dft", "known_error": "On compounds with a large volume per atom in our tests, it missed measured formation enthalpies by 0.06 eV per atom and volumes by 1.7% on average. Its competing phases and elements may have used one too. Put on one zero, their energies agreed within 0.13 meV per atom in nine of ten, but about one magnetic run in fifty ended in another state."}, "notes": ["The values with spin–orbit coupling rest on a further run, with no atom moved. All the others leave it out. In our tests on four compounds of Pb, formation energies lay 0.12 eV per atom below measured enthalpies on average without the coupling, and 0.03 below with it.", "The hull is built from a list of measured and predicted phases of these elements, in the same method. Most of those were relaxed by a learned potential and then loosely by DFT, which in a few left the potential's cell as it was.", "Without spin–orbit coupling, which lowers free atoms of Tl, Pb, Bi and Po, the cohesive energy is too high.", "The formation energy is relative to fcc Pb and trigonal Te.", "Our list of phases has no other structure of this formula, so none was compared.", "Its two gaps alone don't show whether spin–orbit coupling has inverted the bands.", "Without spin–orbit coupling, the gap in r²SCAN+rVV10 of a compound of Pb, Bi or Po can be far wider than the real one, as it is in PbTe and Bi₂Te₃.", "With spin–orbit coupling a gap in r²SCAN+rVV10 is usually too narrow, unless the bands are inverted, so it needn't be nearer the real one than the gap without."], "values": {"formation_energy_eV_per_atom": -0.489, "energy_above_hull_meV_per_atom": 0, "cohesive_energy_eV_per_atom": 3.29, "band_gap_eV": 1.02, "gap_is_direct": true, "least_direct_gap_eV": 1.02, "density_g_per_cm3": 8.13, "volume_Å3_per_atom": 34.17, "magnetic_order": "none", "formation_energy_with_spin_orbit_eV_per_atom": -0.394, "band_gap_with_spin_orbit_eV": 0.09, "least_direct_gap_with_spin_orbit_eV": 0.09, "dimensions_of_bonding": 3, "is_polar": false, "nearest_neighbours_Å": {"Pb–Te": 3.25}, "neighbours": {"Pb": "6 Te at 3.25 Å [PbTe₆ octahedron]", "Te": "6 Pb at 3.25 Å"}, "lowest_mixture_of_other_formulas": [{"formula": "PbTe2", "space_group": "I4/mcm", "share_of_atoms": 0.75, "formation_energy_eV_per_atom": -0.276, "structure_is_by_analogy": true}, {"formula": "Pb", "share_of_atoms": 0.25}], "energy_above_that_mixture_meV_per_atom": -282}, "measured": ["Measured at 298 K: a = 6.454 Å (Noda et al., Acta Crystallographica C, 1987; COD 9011358). The relaxed volume is 1.7% larger.", "The measured enthalpy of formation is −0.366 eV per atom, at 298 K, taken here to be of the form with space group Fm-3m (quoted by Wikipedia).", "The measured band gap is 0.19 eV, at 4 K, taken here to be of the form with space group Fm-3m (quoted by Romero et al., arXiv:0808.3152, 2008).", "The measured distance between the levels that may invert is 0.19 eV, at 4 K (quoted by Ye et al., arXiv:1704.07516, 2017).", "The measured topological class is trivial, by angle-resolved photoemission, on a single crystal (Tanaka et al., arXiv:1206.5399, 2012).", "The measured electron mass is 0.024 mₑ, the transverse mass, at 4 K (quoted by Egerton, thesis, 1968).", "The measured hole mass is 0.022 ± 0.003 mₑ, the transverse mass, at 4 K (quoted by Egerton, thesis, 1968).", "The measured bulk modulus is 39.8 GPa, at 300 K (quoted by Zhang et al., Physical Review B, 2009).", "The measured isotropic shear modulus is 23.1 GPa (quoted by Toher et al., arXiv:1611.05714, 2016).", "The measured isotropic Poisson's ratio is 0.256 (quoted by Toher et al., arXiv:1611.05714, 2016).", "The measured hardness is 0.353 GPa, a mean Vickers hardness, under 0.98 N, by microindentation, on grains of the natural mineral (Young, thesis, 1961).", "The measured Debye temperature is 168 K, from the low-temperature heat capacity, on a single crystal (Matsushita et al., arXiv:cond-mat/0605717, 2006).", "The measured pressure of the first change of structure is 5.7 GPa, at room temperature, by infrared absorption, on thin flakes (Xi et al., arXiv:1406.1726, 2014).", "The measured melting point is 1197 K (quoted by Mousatov and Hartnoll, arXiv:1908.04792, 2019).", "The measured heat capacity is 25.25 J/(K·mol of atoms), at 298 K (quoted by the CRC Handbook of Chemistry and Physics, 2000).", "The measured standard entropy is 55 J/(K·mol of atoms), at 298 K (quoted by the CRC Handbook of Chemistry and Physics, 2000).", "The measured thermal conductivity of the lattice is 2.5 W/(m K), at 300 K (quoted by Toher et al., arXiv:1407.7789, 2014).", "The measured highest zone-centre phonon that isn't an LO mode is 31.7 cm⁻¹, a transverse optical mode, at 300 K (quoted by Zhang et al., Physical Review B, 2009).", "The measured electronic permittivity is 33, from the infrared refractive index (quoted by Egerton, thesis, 1968).", "The measured electron mobility is 1600 cm²/(V s), at 295 K, by the Hall effect, on a single crystal (quoted by Egerton, thesis, 1968).", "The measured hole mobility is 750 cm²/(V s), at 295 K, by the Hall effect, on a single crystal (quoted by Egerton, thesis, 1968).", "The measured electron affinity is 4.6 ± 0.3 eV, by photoemission (Spicer and Lapeyre, Physical Review, 1965).", "The measured elastic constants are C₁₁ = 125.8 GPa, C₁₂ = 4.38 GPa and C₄₄ = 14.9 GPa, at 10 K (quoted by Wagner, 2007).", "Other published values of the elastic constants are C₁₁ = 108 GPa, C₁₂ = 7.65 GPa and C₄₄ = 13.4 GPa, at 303 K (quoted by Wagner, 2007).", "A measured enthalpy of formation is usually for about 298 K, and from the elements in their standard states. It includes zero-point motion and the heat that the compound and its elements take up from 0 K, which a calculated formation energy leaves out.", "A measured gap includes the effects of vibrations and of spin–orbit coupling, which usually narrow it, and an optical one is lower again by the exciton's binding. Where the gap is indirect, a value that isn't said to be direct or indirect may be the lowest direct gap.", "Measured: band gap 0.31 eV (direct).", "Measured: band gap 0.3 eV (rock-salt).", "Measured: band gap 0.29 eV (cubic, 300 K).", "Measured: cohesive energy 465 kJ/mol (heats of formation).", "Measured: density 8.219 g/cm³ (NaCl-type).", "Measured: density 8.2 g/cm³ (altaite).", "Measured: density 8.1 g/cm³.", "Measured: formation enthalpy -0.358 eV/atom.", "Measured: formation enthalpy -70.91 kJ/mol, or -0.36749 eV/atom (altaite, 298 K).", "Measured: formation enthalpy -68 kJ/mol (cubic).", "Measured: smallest direct gap 0.32 eV (rocksalt, 300 K, direct).", "Measured: smallest direct gap 0.32 eV (rocksalt, 300 K).", "Measured: volume 33.61 Å³/atom (298 K, diffraction)."], "structure": {"cell": {"a": 6.49}, "sites": [["Pb", "4a", 0, 0, 0], ["Te", "4b", 0.5, 0.5, 0.5]], "relaxed_in": "r²SCAN+rVV10", "before_relaxation": {"source": "a calculated one from the Materials Project", "space_group": "Pnma", "cell": {"a": 13.934, "b": 4.657, "c": 4.588}, "sites": [["Pb", "4c", 0.1521, 0.25, 0.0664], ["Te", "4c", 0.3703, 0.25, 0.0582]]}}, "notes_on_the_results": {"notes": ["DFT reaches this structure both by itself and after a learned potential has taken the relaxation's first steps. No distortion of lower symmetry was looked for, except any that an order of spins or orbitals brings, so the crystal may be unstable against one.", "The crystal's relaxation began in space group Pnma with 8 atoms in the primitive cell, and ended within 0.03 Å of the higher symmetry of space group Fm-3m.", "Through its 6 Te, Pb shares edges with 12 Pb, and corners with 6 Pb (Pb–Te–Pb 180°).", "The relaxed crystal is itself among the listed phases, one from the Materials Project, and the Materials Project or the COD lists a sample in its space group.", "No moments survive from a start with parallel spins.", "The band gap is direct, at L."]}, "run_times": {"relaxation_and_ground_state": ["r²SCAN+rVV10 single point, 5 runs: from 5 s (2 atoms, 5×5×5 k-mesh) to 10 s (8 atoms, 32 k-points, spin-polarised) on 4 vCPUs (AMD EPYC), summing to 37 s.", "r²SCAN+rVV10 relaxation, 4 runs: from 6 s (8 atoms, 36 k-points, 2 steps) to 9 s (8 atoms, 18 k-points, 8 steps) on 4 vCPUs (AMD EPYC), summing to 30 s.", "r²SCAN+rVV10 relaxation (8 atoms, 128 k-points, 4 steps): 9 s on 16 vCPUs (AMD EPYC).", "r²SCAN+rVV10 single point with band energies, 2 runs (2 atoms, 5×5×5 k-mesh): 6 s (bands at 47 k-points) and 6 s (bands at 13 k-points) on 4 vCPUs (AMD EPYC).", "r²SCAN+rVV10+SOC single point with band energies, 2 runs (2 atoms, 5×5×5 k-mesh): 7 s (bands at 9 k-points) and 8 s (with a search for the band edges over many further k-points) on 4 vCPUs (AMD EPYC).", "Together these used 8.7 vCPU-minutes."]}}